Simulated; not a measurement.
{"formula": "Na3MoN3", "space_group": "Cc", "property": "refractive index and optical absorption", "method": {"name": "r²SCAN by independent particles, moved to HSE06's gap, without excitons, local fields, phonons or spin–orbit coupling", "program": "dft", "known_error": "In our tests on 54 crystals with direct gaps over 1.2 eV, it missed the refractive index measured below the gap by 3% on average, while Abbe numbers were about a quarter too high, and absorption near the edge was often only half the measured."}, "notes": ["The onsets share the error of HSE06's gap. In our tests on 150 semiconductors to which it gave 1 to 4 eV, HSE06 missed the measured gap by 0.3 eV on average, and was up to about 1 eV too narrow in ionic ones.", "The remaining notes are on the crystal's structure and ground state.", "The gap in r²SCAN is typically 20 to 30% too narrow, by our tests."], "structure": {"cell": {"a": 13.651, "b": 10.923, "c": 6.331, "beta": 116.82}, "sites": [["Na", "4a", 0, 0.0166, 0], ["Na", "4a", 0.0179, 0.4788, 0.432], ["Na", "4a", 0.1467, 0.2359, 0.5335], ["Na", "4a", 0.2569, 0.4788, 0.259], ["Na", "4a", 0.2661, 0.036, 0.9712], ["Na", "4a", 0.3858, 0.2897, 0.0401], ["Mo", "4a", 0.1285, 0.2599, 0.9912], ["Mo", "4a", 0.381, 0.2377, 0.5653], ["N", "4a", 0.0292, 0.3037, 0.1198], ["N", "4a", 0.0817, 0.13, 0.7957], ["N", "4a", 0.1381, 0.389, 0.8252], ["N", "4a", 0.2746, 0.2226, 0.2387], ["N", "4a", 0.3441, 0.1342, 0.7401], ["N", "4a", 0.3769, 0.3924, 0.6617]], "relaxed_in": "r²SCAN", "starting_structure": "a calculated one from the Materials Project"}, "values": {"refractive_index_at_long_wavelengths": 2.25, "electronic_permittivity": 5.06, "refractive_index_at_589_nm": 2.42, "refractive_index_at_589_nm_by_polarisation": {"at 3° from c": 2.4, "along b": 2.41, "nearly perpendicular to the bc plane": 2.47}, "birefringence_at_long_wavelengths": 0.024, "birefringence_at_589_nm": 0.072, "abbe_number": null, "onset_of_direct_absorption_at_1_per_μm_eV": 2.73, "onset_above_band_gap_eV": 0.22, "onset_of_direct_absorption_at_10_per_μm_eV": 3.19, "direct_absorption_at_589_nm_per_μm": 0, "efficiency_of_an_ideal_solar_cell_0.5_μm_thick_by_direct_absorption_percent": 8.3}, "ground_state": {"method": "r²SCAN", "program": "dft", "energy_above_hull_meV_per_atom": 0, "magnetic_order": "none"}, "notes_on_the_results": {"notes": ["Every transition is moved up by 0.65 eV, which makes the least direct gap 2.52 eV, as in HSE06. That is also its band gap.", "The transition across r²SCAN's least direct gap, at Γ, is weak: its Kane energy 2|p|²/m is 0.05 eV, as a mean over polarisations. The first transition at that point whose mean Kane energy is 1 eV or more lies 1.43 eV higher.", "Some polarisation reaches 1 per μm at 2.64 eV, and at 2.97 eV all of them do, a spread of 0.33 eV. The first polarisation lies perpendicular to the bc plane and the last along c, 89° apart.", "Up to 10 eV, the mean ε₂, smoothed, has peaks of 7.2 at 4.4 eV and 5.6 at 7.9 eV.", "The mean index rises by 0.1915 from 656 to 486 nm, for an Abbe number of 7.4, which doesn't count, since the crystal absorbs at or near those wavelengths.", "Sunlight (AM1.5G) offers 6.0 mA/cm² above the band gap of 2.52 eV, of which a film 500 nm thick on a mirror, with no reflection at its front, absorbs 4.1. With only the radiative loss of a perfect absorber with that gap, a film's efficiency would be 8.3%."]}, "run_times": {"this_property": ["HSE06 single point with band energies (28 atoms, 30 k-points, bands at 4 k-points): 71 s on 16 vCPUs (AMD EPYC).", "r²SCAN single point with independent-particle optics, 2 runs (28 atoms, 45 k-points): 31 s (1 k-point for the optics, 61 empty bands) and 5.7 min (108 empty bands) on 16 vCPUs (AMD EPYC).", "Together these used 2.0 vCPU-hours."]}}